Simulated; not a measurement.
{"formula": "BaMgO2", "space_group": "P4/nmm", "property": "point defect", "of": {"defect": "Ba on Mg's site"}, "method": {"name": "HSE06 supercell at one k-point, with the atoms held where r²SCAN left them after a search in PBEsol, and corrected for its size", "program": "VASP 6.6.1, with our DFT code for the band gap and the permittivities, and pydefect 0.10.1 for the correction", "known_error": "This sort of defect wasn't checked systematically, but donors' levels deeper than 0.1 eV were 0.3 eV from measured ones on average, and anion vacancies' 0.5 eV; it binds localised holes less deeply than our study in r²SCAN, by up to 2 eV in the widest gaps."}, "notes": ["Charges from +2 to −2 were calculated, in a supercell of 64 atoms whose images lie 11.1 Å apart. There, at one mean-value k-point, away from Γ, VASP relaxed 17 defect structures with PBEsol, and then, with r²SCAN, the best at each charge that the defect held. A relaxation stops, often at its first step in the second functional, once it is predicted to gain under 4 meV more in the first or 8 meV in the second, and that gain is counted. One that runs out of steps may have up to 50 meV left. The size correction (after Kumagai and Oba) uses a static permittivity of 19.3 to 19.4 by axis.", "An electron that might trap itself beside it wasn't sought.", "The remaining notes are on the crystal's structure and ground state.", "The gap in r²SCAN is typically 20 to 30% too narrow, by our tests."], "caution": "Some of these results are doubtful; see the notes after them.", "structure": {"origin_choice": 2, "cell": {"a": 3.935, "c": 7.799}, "sites": [["Ba", "2c", 0.25, 0.25, 0.3227], ["Mg", "2c", 0.25, 0.25, 0.921], ["O", "2a", 0.75, 0.25, 0], ["O", "2c", 0.25, 0.25, 0.6609]], "relaxed_in": "r²SCAN", "starting_structure": "a calculated one from the Alexandria database"}, "values": {"stable_charges": null, "transition_levels": null}, "ground_state": {"method": "r²SCAN", "program": "our DFT code", "energy_above_hull_meV_per_atom": 35, "magnetic_order": "none"}, "notes_on_the_results": {"notes": ["VASP then ran HSE06 on three of the defect's structures and on the perfect cell, with the atoms held. Those are the states that were stable in r²SCAN or might become so, and the hybrid hasn't tested any other charge. The valence-band top is the perfect cell's highest level, moved by r²SCAN's step from its k-point to the true top, and the gap of 4.2 eV is HSE06's by our DFT code.", "Its levels in HSE06 aren't settled, since the study in r²SCAN, with self-interaction taken out, traps a hole on it, and the hybrid binds it less than that study does, and by under 0.6 eV if at all, on a structure from that study.", "Counting from the valence-band top, the study from r²SCAN's energies, in the same gap, has (+1/0) at 0.87 eV. That study's energy at a charge of +1 isn't plain r²SCAN's, whose self-interaction tends to spread a carrier. The trapped hole's energy is taken from its orbital, as calculated in the same structure without that carrier.", "These further numbers aren't settled. By HSE06's own states, at +2, +1 and 0, the metastable (+1/0) lies 0.40 eV above the valence-band top, and (+2/0) lies 0.42 eV above the valence-band top."]}, "run_times": {"this_property": ["Our DFT code, r²SCAN single point (8 atoms, 64 k-points): 3 s on 4 vCPUs (AMD EPYC).", "Our DFT code, HSE06 single point with band energies (8 atoms, 75 k-points, bands at 3 k-points): 34 s on 16 vCPUs (Intel Xeon).", "Our DFT code, r²SCAN single point with band energies (8 atoms, 144 k-points, bands at 4 k-points): 4 s on 4 vCPUs (AMD EPYC).", "Our DFT code, r²SCAN DFPT Γ-point phonons, permittivity and Born charges with their ground state (8 atoms, 64 k-points, further k-points of its own for the field's response): 36 s on 4 vCPUs (AMD EPYC).", "pydefect, finite-size charge corrections, 24 runs: 1 to 3 s each on 4 vCPUs, summing to 50 s.", "Its runs, timed or not, include those on the perfect crystal, and the semilocal search for the defect's structures."]}}